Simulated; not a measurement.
{"formula": "SrVOSe2", "space_group": "C2/m", "property": "surface energy and work function", "of": {"face": "(2 0 1)", "terminations": ["Se, with V at 0.53 Å beneath it as cut", "Se, with SrO at 0.38 Å beneath it as cut"]}, "method": {"name": "r²SCAN on a slab", "program": "dft", "known_error": "In our r²SCAN tests on four faces of Fe and Ni, work functions were 0.25 to 1.0 eV too low, and Fe's mean surface energy matched measurement; other magnets' are untested."}, "notes": ["The slab was started in the crystal's magnetic order, and no other was tried at the face.", "The surface stress is rough: in our test on one face of a metal, it went from 0.8 to 1.9 N/m with the mesh and the thickness.", "The moments are sizes, for each element's outermost atoms, however deep those lie. Each is within a sphere whose radius is about 0.4 of its atom's shortest bond, so a change in that bond at the face changes the value by that alone.", "The cut breaks 12.5 Sr–Se (3.26 to 3.34 Å), 2.5 V–O (1.78 Å) and 2.5 V–Se (2.61 Å) bonds per nm², for the two new faces together.", "The slab's two sides differ, so its energy and stress are their means, and any pair of numbers is in the order of the terminations.", "The slab is bare and stoichiometric. A learned potential (PET-OMat) chose its cut and starting positions, from which r²SCAN relaxed it, with its middle held. A reconstruction may have been missed, and no other thickness was tried.", "The remaining notes are on the crystal's structure and ground state.", "Without a U, r²SCAN can turn an insulating sulfide or selenide with moments into a metal, as r²SCAN did GaV₄S₈ in our tests, though most such metals had no gap in HSE06 either.", "r²SCAN can give a metal moments that are too large, or that the real one lacks, and can choose the wrong order."], "caution": "The crystal's structure or ground state is in some doubt; see the notes after the results.", "structure": {"cell": {"a": 11.821, "b": 3.844, "c": 8.598, "beta": 90}, "sites": [["Sr", "4i", 0.2303, 0, 0.6944], ["V", "2a", 0, 0, 0], ["V", "2d", 0, 0.5, 0.5], ["O", "4i", 0.3537, 0, 0.4488], ["Se", "4i", 0.0467, 0, 0.2968], ["Se", "4i", 0.3651, 0, 0.0358]], "relaxed_in": "r²SCAN", "starting_structure": "a calculated one, made by putting other elements into a structure from the Materials Project or the Crystallography Open Database and relaxing it with the learned potential PET-OMat", "slab": {"atoms": 30, "thickness_A": 14.6, "surface_cell": {"a": 3.84, "b": 10.61, "gamma": 100.4}}}, "values": {"mean_surface_energy_J_per_m2": 0.7, "work_function_eV": [5.81, 5.15], "mean_tensile_surface_stress_averaged_over_directions_N_per_m": 0.5, "outer_atoms_move_out_from_slab_middle_A": [{"Se": 0.02}, {"Se": 0.18}], "moment_within_spheres_of_topmost_atoms_μB": [{"V": 0.75}, {"V": 1.3}], "their_moment_within_spheres_in_the_crystal_μB": [{"V": 0.76}, {"V": 1.52}]}, "ground_state": {"method": "r²SCAN", "program": "dft", "energy_above_hull_meV_per_atom": 98, "magnetic_order": "ferromagnetic", "kind_of_order_is_decided_in_this_method": false}, "notes_on_the_results": {"notes": ["The remaining notes are on the crystal's structure and ground state.", "The magnetic order is undecided, since the lowest states are too close to rank with confidence."]}, "run_times": {"this_property": ["The learned potential PET-OMat, first guess at the structure, which DFT may not use (10 atoms): 8 s on 4 vCPUs (Intel Xeon).", "The learned potential PET-OMat, screening and relaxations of candidate slabs, 3 runs (at most 96 atoms): from 55 s (1 face) to 5.2 min (15 faces) on 16 vCPUs (AMD EPYC), summing to 7.2 min.", "r²SCAN relaxation in a fixed cell, 3 runs (spin-polarised, cell with vacuum): from 1.8 min (20 atoms, 60 k-points, 6 steps) to 11 min (40 atoms, 25 k-points, 15 steps) on 16 vCPUs, summing to 20 min.", "r²SCAN single point, 6 runs (spin-polarised): from 72 s (10 atoms, 1,080 k-points) to 8.2 min (30 atoms, 90 k-points, cell with vacuum) on 16 vCPUs, summing to 21 min.", "Together these used 13 vCPU-hours.", "These runs were for 3 cuts of its faces together."]}}